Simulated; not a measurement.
{"series": "HfO2 with 2 Sc on cation sites and 2 X on cation sites, in a cell of 32 formula units, stress-free", "what_changes": "the element X", "about": "These values are gathered from the members' own records, and the series may have further members that aren't given here. A pair of members is compared in the methods that have both. The methods disagree on it if two put it in opposite orders, each by more than any stated margin, and it's otherwise too close to tell if one is within that margin. Signs are counted likewise. A percentage is null where the mean size is within the margin. Agreement between methods doesn't show that they're right.", "quantities": [{"quantity": "the monoclinic (P2₁/c) phase's energy over the polar phase's, in meV per formula unit", "methods_and_checks": ["DFT, from structures that the learned potential PET-MAD proposed. Each semilocal functional has its own relaxations, and any other method is a single point on those of r²SCAN+rVV10. The nearest checks against measurements follow, for r²SCAN+rVV10. The tetragonal phase's energy over the monoclinic's at 0 K, against the heats of that change in hot HfO2 and ZrO2: 28% too high on 2 values (mark 30%); the change is 98% off. This missed our marks. Whether the dopants with which one lab found a high remanent polarisation (Y, La, Sr, Ba, Nd, Sm and Er) favour polar over monoclinic HfO2, at 6.25%, more than those with a low one (Al, Ga, In, Mg, Co and Ni): 42 of 42 pairs go the right way. This met our marks. The order within either group wasn't tested. Which way HfO2's phases move with more Y, Sr, Ba, Mg or Ce, against experiment: 5 of 6 go the right way. This met our marks. The wrong one is Mg's."], "members": [{"member": "Nb", "r²SCAN+rVV10": -44.0, "r²SCAN": -60.9, "PBEsol": -60.6, "LDA": -49.9, "HSE06": -68.5}, {"member": "Ta", "r²SCAN+rVV10": -44.8, "r²SCAN": -61.9, "PBEsol": -61.4, "LDA": -50.5, "HSE06": -69.7}, {"member": "V", "r²SCAN+rVV10": -42.6, "r²SCAN": -56.2, "PBEsol": -58.0, "LDA": -48.8, "HSE06": -62.8}, {"member": "P", "r²SCAN+rVV10": -57.9, "r²SCAN": -76.4, "PBEsol": -68.9, "LDA": -55.4, "HSE06": -88.2}], "agreement": {"margin": 2.0, "all methods": {"on_each_member's_sign": {"agree": 4, "disagree": 0}, "on_each_pair's_order": {"agree": 3, "disagree": 0, "too_close_to_tell": 3}}, "r²SCAN against r²SCAN+rVV10": {"on_each_member's_sign": {"agree": 4, "disagree": 0}, "on_each_pair's_order": {"agree": 4, "disagree": 0, "too_close_to_tell": 2}, "mean_difference": -16.5, "mean_absolute_difference_as_percent_of_the_mean_size": 34.9, "mean_absolute_difference_in_changes_between_members_as_percent_of_their_mean_size": 31.9}, "PBEsol against r²SCAN+rVV10": {"on_each_member's_sign": {"agree": 4, "disagree": 0}, "on_each_pair's_order": {"agree": 4, "disagree": 0, "too_close_to_tell": 2}, "mean_difference": -14.9, "mean_absolute_difference_as_percent_of_the_mean_size": 31.5, "mean_absolute_difference_in_changes_between_members_as_percent_of_their_mean_size": 38.5}, "LDA against r²SCAN+rVV10": {"on_each_member's_sign": {"agree": 4, "disagree": 0}, "on_each_pair's_order": {"agree": 3, "disagree": 0, "too_close_to_tell": 3}, "mean_difference": -3.82, "mean_absolute_difference_as_percent_of_the_mean_size": 10.7, "mean_absolute_difference_in_changes_between_members_as_percent_of_their_mean_size": 56.3}, "HSE06 against r²SCAN+rVV10": {"on_each_member's_sign": {"agree": 4, "disagree": 0}, "on_each_pair's_order": {"agree": 4, "disagree": 0, "too_close_to_tell": 2}, "mean_difference": -25.0, "mean_absolute_difference_as_percent_of_the_mean_size": 52.8, "mean_absolute_difference_in_changes_between_members_as_percent_of_their_mean_size": 65.7}}}, {"quantity": "the tetragonal (P4₂/nmc) phase's energy over the polar phase's, in meV per formula unit", "methods_and_checks": ["DFT, from structures that the learned potential PET-MAD proposed. Each semilocal functional has its own relaxations, and any other method is a single point on those of r²SCAN+rVV10. The nearest checks against measurements follow, for r²SCAN+rVV10. The tetragonal phase's energy over the monoclinic's at 0 K, against the heats of that change in hot HfO2 and ZrO2: 28% too high on 2 values (mark 30%); the change is 98% off. This missed our marks. Whether the dopants with which one lab found a high remanent polarisation (Y, La, Sr, Ba, Nd, Sm and Er) favour polar over monoclinic HfO2, at 6.25%, more than those with a low one (Al, Ga, In, Mg, Co and Ni): 42 of 42 pairs go the right way. This met our marks. The order within either group wasn't tested. Which way HfO2's phases move with more Y, Sr, Ba, Mg or Ce, against experiment: 5 of 6 go the right way. This met our marks. The wrong one is Mg's."], "members": [{"member": "Nb", "r²SCAN+rVV10": 69.5, "r²SCAN": 67.2, "PBEsol": 64.5, "LDA": 64.7, "HSE06": 61.7}, {"member": "Ta", "note": "Its own record lists a doubt. Of the Hf and Zr that could have eight bonds in the tetragonal cell, fewer keep them in r²SCAN (64%) than in r²SCAN+rVV10 (100%). So that cell has distorted there, and part of the difference between the functionals is one of structure.", "r²SCAN+rVV10": 76.5, "PBEsol": 71.0, "LDA": 67.6, "HSE06": 71.3}, {"member": "V", "note": "Its own record lists a doubt. The cell that is listed as tetragonal is so only on average. It has distorted with the cell's own period, and only 57% of the Hf and Zr that could have eight bonds keep them. An undistorted tetragonal phase would lie higher.", "r²SCAN+rVV10": 6.1, "r²SCAN": 7.2, "PBEsol": 7.3, "LDA": 9.5, "HSE06": -2.4}, {"member": "P", "note": "Its own record lists a doubt. The cell that is listed as tetragonal is so only on average. It has distorted with the cell's own period, and only 46% of the Hf and Zr that could have eight bonds keep them. An undistorted tetragonal phase would lie higher.", "r²SCAN+rVV10": -84.7, "r²SCAN": -81.8, "PBEsol": -75.1, "LDA": -80.1, "HSE06": -85.0}]}, {"quantity": "the polar phase's gap, in eV", "methods_and_checks": ["DFT, from structures that the learned potential PET-MAD proposed. Each semilocal functional has its own relaxations, and any other method is a single point on those of r²SCAN+rVV10. The gap counts a defect's level. The nearest checks against measurements follow. The HSE06 gap, against a film of Hf0.5Zr0.5O2: 6% too high on 1 value (mark 10%). This met our marks."], "members": [{"member": "Nb", "r²SCAN+rVV10": 3.57, "r²SCAN": 3.58, "PBEsol": 3.16, "LDA": 3.17, "HSE06": 4.68}, {"member": "Ta", "r²SCAN+rVV10": 4.25, "r²SCAN": 4.26, "PBEsol": 3.75, "LDA": 3.73, "HSE06": 5.4}, {"member": "V", "r²SCAN+rVV10": 1.98, "r²SCAN": 2.11, "PBEsol": 1.67, "LDA": 1.67, "HSE06": 3.13}, {"member": "P", "r²SCAN+rVV10": 4.75, "r²SCAN": 4.76, "PBEsol": 4.16, "LDA": 4.16, "HSE06": 5.93}], "agreement": {"margin": 0.03, "all methods": {"on_each_member's_sign": {"agree": 4, "disagree": 0}, "on_each_pair's_order": {"agree": 6, "disagree": 0}}, "r²SCAN against r²SCAN+rVV10": {"on_each_member's_sign": {"agree": 4, "disagree": 0}, "on_each_pair's_order": {"agree": 6, "disagree": 0}, "mean_difference": 0.04, "mean_absolute_difference_as_percent_of_the_mean_size": 1.1, "mean_absolute_difference_in_changes_between_members_as_percent_of_their_mean_size": 4.0}, "PBEsol against r²SCAN+rVV10": {"on_each_member's_sign": {"agree": 4, "disagree": 0}, "on_each_pair's_order": {"agree": 6, "disagree": 0}, "mean_difference": -0.452, "mean_absolute_difference_as_percent_of_the_mean_size": 12.4, "mean_absolute_difference_in_changes_between_members_as_percent_of_their_mean_size": 10.3}, "LDA against r²SCAN+rVV10": {"on_each_member's_sign": {"agree": 4, "disagree": 0}, "on_each_pair's_order": {"agree": 6, "disagree": 0}, "mean_difference": -0.455, "mean_absolute_difference_as_percent_of_the_mean_size": 12.5, "mean_absolute_difference_in_changes_between_members_as_percent_of_their_mean_size": 10.7}, "HSE06 against r²SCAN+rVV10": {"on_each_member's_sign": {"agree": 4, "disagree": 0}, "on_each_pair's_order": {"agree": 6, "disagree": 0}, "mean_difference": 1.15, "mean_absolute_difference_as_percent_of_the_mean_size": 31.5, "mean_absolute_difference_in_changes_between_members_as_percent_of_their_mean_size": 2.3}}}, {"quantity": "the barrier to uniform reversal by the tetragonal structure, in meV per formula unit", "methods_and_checks": ["DFT, from structures that the learned potential PET-MAD proposed. Each semilocal functional has its own relaxations, and any other method is a single point on those of r²SCAN+rVV10. A barrier is its top over the starting state, so it leaves out the larger climb from any lower structure on the way. Barriers have no measured values. The nearest checks against measurements follow, for r²SCAN+rVV10. The steepest slope of a uniform reversal's energy against its polarisation, on the route where it's least, against the coercive fields along c of (111) HfO2 films with Ce, Y or Zr: 7.7 times as large on 5 values (mark 50%). This missed our marks. Films switch by nuclei and moving walls."], "members": [{"member": "Nb", "r²SCAN+rVV10": 78.4, "r²SCAN": 75.8, "PBEsol": 74.5, "LDA": 75.7, "HSE06": 70.1}, {"member": "Ta", "r²SCAN+rVV10": 83.5, "r²SCAN": 83.7, "PBEsol": 78.2, "LDA": 79.2, "HSE06": 77.0}, {"member": "V", "r²SCAN+rVV10": 32.9, "r²SCAN": 29.8, "PBEsol": 33.5, "LDA": 44.1, "HSE06": 24.0}, {"member": "P", "note": "Its own record lists a doubt. In r²SCAN+rVV10 the band by the tetragonal structure passes through a structure 82 meV per formula unit below both polar states. The barrier that is given counts from the start, and the climb out of that structure is larger.", "r²SCAN+rVV10": 27.5, "r²SCAN": 26.9, "PBEsol": 24.3, "LDA": 26.6, "HSE06": 26.3}], "agreement": {"margin": 2.0, "all methods": {"on_each_member's_sign": {"agree": 4, "disagree": 0}, "on_each_pair's_order": {"agree": 5, "disagree": 1}}, "r²SCAN against r²SCAN+rVV10": {"on_each_member's_sign": {"agree": 4, "disagree": 0}, "on_each_pair's_order": {"agree": 6, "disagree": 0}, "mean_difference": -1.53, "mean_absolute_difference_as_percent_of_the_mean_size": 2.9, "mean_absolute_difference_in_changes_between_members_as_percent_of_their_mean_size": 5.6}, "PBEsol against r²SCAN+rVV10": {"on_each_member's_sign": {"agree": 4, "disagree": 0}, "on_each_pair's_order": {"agree": 6, "disagree": 0}, "mean_difference": -2.95, "mean_absolute_difference_as_percent_of_the_mean_size": 5.8, "mean_absolute_difference_in_changes_between_members_as_percent_of_their_mean_size": 8.6}, "LDA against r²SCAN+rVV10": {"on_each_member's_sign": {"agree": 4, "disagree": 0}, "on_each_pair's_order": {"agree": 6, "disagree": 0}, "mean_difference": 0.825, "mean_absolute_difference_as_percent_of_the_mean_size": 8.6, "mean_absolute_difference_in_changes_between_members_as_percent_of_their_mean_size": 22.6}, "HSE06 against r²SCAN+rVV10": {"on_each_member's_sign": {"agree": 4, "disagree": 0}, "on_each_pair's_order": {"agree": 5, "disagree": 1}, "mean_difference": -6.23, "mean_absolute_difference_as_percent_of_the_mean_size": 11.2, "mean_absolute_difference_in_changes_between_members_as_percent_of_their_mean_size": 11.7}}}, {"quantity": "the barrier to uniform reversal across the cation planes, in meV per formula unit", "methods_and_checks": ["DFT, from structures that the learned potential PET-MAD proposed. Each semilocal functional has its own relaxations, and any other method is a single point on those of r²SCAN+rVV10. A barrier is its top over the starting state, so it leaves out the larger climb from any lower structure on the way. Barriers have no measured values. The nearest checks against measurements follow, for r²SCAN+rVV10. The steepest slope of a uniform reversal's energy against its polarisation, on the route where it's least, against the coercive fields along c of (111) HfO2 films with Ce, Y or Zr: 7.7 times as large on 5 values (mark 50%). This missed our marks. Films switch by nuclei and moving walls."], "members": [{"member": "Nb", "r²SCAN+rVV10": 156.7, "r²SCAN": 169.5, "PBEsol": 158.3, "LDA": 155.3, "HSE06": 186.0}, {"member": "Ta", "r²SCAN+rVV10": 161.0, "r²SCAN": 173.8, "PBEsol": 162.5, "LDA": 159.3, "HSE06": 190.9}, {"member": "V", "r²SCAN+rVV10": 133.2, "r²SCAN": 151.7, "PBEsol": 133.6, "LDA": 128.7, "HSE06": 168.7}, {"member": "P", "r²SCAN+rVV10": 171.6, "r²SCAN": 185.4, "PBEsol": 168.9, "LDA": 162.8, "HSE06": 201.2}], "agreement": {"margin": 2.0, "all methods": {"on_each_member's_sign": {"agree": 4, "disagree": 0}, "on_each_pair's_order": {"agree": 6, "disagree": 0}}, "r²SCAN against r²SCAN+rVV10": {"on_each_member's_sign": {"agree": 4, "disagree": 0}, "on_each_pair's_order": {"agree": 6, "disagree": 0}, "mean_difference": 14.5, "mean_absolute_difference_as_percent_of_the_mean_size": 9.3, "mean_absolute_difference_in_changes_between_members_as_percent_of_their_mean_size": 15.1}, "PBEsol against r²SCAN+rVV10": {"on_each_member's_sign": {"agree": 4, "disagree": 0}, "on_each_pair's_order": {"agree": 6, "disagree": 0}, "mean_difference": 0.2, "mean_absolute_difference_as_percent_of_the_mean_size": 1.0, "mean_absolute_difference_in_changes_between_members_as_percent_of_their_mean_size": 11.7}, "LDA against r²SCAN+rVV10": {"on_each_member's_sign": {"agree": 4, "disagree": 0}, "on_each_pair's_order": {"agree": 6, "disagree": 0}, "mean_difference": -4.1, "mean_absolute_difference_as_percent_of_the_mean_size": 2.6, "mean_absolute_difference_in_changes_between_members_as_percent_of_their_mean_size": 20.9}, "HSE06 against r²SCAN+rVV10": {"on_each_member's_sign": {"agree": 4, "disagree": 0}, "on_each_pair's_order": {"agree": 6, "disagree": 0}, "mean_difference": 31.1, "mean_absolute_difference_as_percent_of_the_mean_size": 20.0, "mean_absolute_difference_in_changes_between_members_as_percent_of_their_mean_size": 15.8}}}, {"quantity": "the barrier on the lowest free path found, in meV per formula unit", "methods_and_checks": ["DFT, from structures that the learned potential PET-MAD proposed. Each semilocal functional has its own relaxations, and any other method is a single point on those of r²SCAN+rVV10. A barrier is its top over the starting state, so it leaves out the larger climb from any lower structure on the way. On a free path the rows of atoms needn't reverse in step, so its barrier depends on the cell's size. The main method is r²SCAN+rVV10. The other methods have only the saddle that is highest in the main one. Barriers have no measured values. The nearest checks against measurements follow, for r²SCAN+rVV10. The steepest slope of a uniform reversal's energy against its polarisation, on the route where it's least, against the coercive fields along c of (111) HfO2 films with Ce, Y or Zr: 7.7 times as large on 5 values (mark 50%). This missed our marks. Films switch by nuclei and moving walls."], "members": [{"member": "Nb", "note": "Its own record lists a doubt. In r²SCAN no saddle was found near the free path's top, so it has no value there.", "r²SCAN+rVV10": 54.5, "PBEsol": 53.9, "LDA": 53.4}, {"member": "Ta", "note": "Its own record lists a doubt. In r²SCAN no saddle was found near the free path's top, so it has no value there.", "r²SCAN+rVV10": 56.5, "PBEsol": 55.6, "LDA": 55.1}, {"member": "V", "note": "Its own record lists a doubt. On the free path HSE06 has only a point at the r²SCAN+rVV10 top, and is much lower there. Its own top may lie elsewhere on that path and be higher.", "r²SCAN+rVV10": 27.9, "r²SCAN": 23.9, "PBEsol": 28.2, "LDA": 35.4}, {"member": "P", "note": "Its rows are in step at its top. Not every route had a reversed state to search towards. Its own record lists a doubt. In PET-MAD the free path passes through a structure 81 meV per formula unit below both polar states. The barrier that is given counts from the start, and the climb out of that structure is larger.", "r²SCAN+rVV10": 25.5, "r²SCAN": 25.9, "PBEsol": 20.6, "LDA": 20.3, "HSE06": 25.1}]}, {"quantity": "the polarisation that reverses by the tetragonal structure, in μC/cm²", "methods_and_checks": ["DFT, from structures that the learned potential PET-MAD proposed. Each semilocal functional has its own relaxations, and any other method is a single point on those of r²SCAN+rVV10. The nearest checks against measurements follow, for r²SCAN+rVV10. The polarisation by the tetragonal route, against spontaneous ones inferred from Y-doped HfO2 films: 12% off on 3 values (mark 20%). This met our marks. That polarisation, against √3 times the remanent one of (111) HfO2 films with Ce, Y or Zr: 2.1 times as large on 5 values (mark 20%); the changes are 46% off; 2 of 2 go the right way. This missed our marks. A remanent value counts only the part of a film that is polar and switches."], "members": [{"member": "Nb", "r²SCAN+rVV10": 54.5, "r²SCAN": 52.6, "PBEsol": 55.1, "LDA": 57.6}, {"member": "Ta", "r²SCAN+rVV10": 54.5, "r²SCAN": 52.4, "PBEsol": 54.8, "LDA": 57.3}, {"member": "V", "r²SCAN+rVV10": 44.9, "r²SCAN": 41.2, "PBEsol": 46.0, "LDA": 52.8}, {"member": "P", "r²SCAN+rVV10": 40.0, "r²SCAN": 37.9, "PBEsol": 41.0, "LDA": 44.0}], "agreement": {"margin": 0.3, "all methods": {"on_each_member's_sign": {"agree": 4, "disagree": 0}, "on_each_pair's_order": {"agree": 5, "disagree": 0, "too_close_to_tell": 1}}, "r²SCAN against r²SCAN+rVV10": {"on_each_member's_sign": {"agree": 4, "disagree": 0}, "on_each_pair's_order": {"agree": 5, "disagree": 0, "too_close_to_tell": 1}, "mean_difference": -2.45, "mean_absolute_difference_as_percent_of_the_mean_size": 5.1, "mean_absolute_difference_in_changes_between_members_as_percent_of_their_mean_size": 10.2}, "PBEsol against r²SCAN+rVV10": {"on_each_member's_sign": {"agree": 4, "disagree": 0}, "on_each_pair's_order": {"agree": 5, "disagree": 0, "too_close_to_tell": 1}, "mean_difference": 0.75, "mean_absolute_difference_as_percent_of_the_mean_size": 1.5, "mean_absolute_difference_in_changes_between_members_as_percent_of_their_mean_size": 5.3}, "LDA against r²SCAN+rVV10": {"on_each_member's_sign": {"agree": 4, "disagree": 0}, "on_each_pair's_order": {"agree": 5, "disagree": 0, "too_close_to_tell": 1}, "mean_difference": 4.45, "mean_absolute_difference_as_percent_of_the_mean_size": 9.2, "mean_absolute_difference_in_changes_between_members_as_percent_of_their_mean_size": 30.5}}}, {"quantity": "the polarisation that reverses across the cation planes, in μC/cm²", "methods_and_checks": ["DFT, from structures that the learned potential PET-MAD proposed. Each semilocal functional has its own relaxations, and any other method is a single point on those of r²SCAN+rVV10. The nearest checks against measurements follow, for r²SCAN+rVV10. The polarisation by the tetragonal route, against spontaneous ones inferred from Y-doped HfO2 films: 12% off on 3 values (mark 20%). This met our marks. That polarisation, against √3 times the remanent one of (111) HfO2 films with Ce, Y or Zr: 2.1 times as large on 5 values (mark 20%); the changes are 46% off; 2 of 2 go the right way. This missed our marks. A remanent value counts only the part of a film that is polar and switches."], "members": [{"member": "Nb", "r²SCAN+rVV10": 68.1, "r²SCAN": 69.3, "PBEsol": 67.7, "LDA": 67.2}, {"member": "Ta", "r²SCAN+rVV10": 68.1, "r²SCAN": 69.6, "PBEsol": 67.9, "LDA": 67.5}, {"member": "V", "r²SCAN+rVV10": 78.2, "r²SCAN": 81.3, "PBEsol": 77.4, "LDA": 73.3}, {"member": "P", "r²SCAN+rVV10": 81.6, "r²SCAN": 83.0, "PBEsol": 80.9, "LDA": 80.6}], "agreement": {"margin": 0.3, "all methods": {"on_each_member's_sign": {"agree": 4, "disagree": 0}, "on_each_pair's_order": {"agree": 5, "disagree": 0, "too_close_to_tell": 1}}, "r²SCAN against r²SCAN+rVV10": {"on_each_member's_sign": {"agree": 4, "disagree": 0}, "on_each_pair's_order": {"agree": 5, "disagree": 0, "too_close_to_tell": 1}, "mean_difference": 1.8, "mean_absolute_difference_as_percent_of_the_mean_size": 2.4, "mean_absolute_difference_in_changes_between_members_as_percent_of_their_mean_size": 11.5}, "PBEsol against r²SCAN+rVV10": {"on_each_member's_sign": {"agree": 4, "disagree": 0}, "on_each_pair's_order": {"agree": 5, "disagree": 0, "too_close_to_tell": 1}, "mean_difference": -0.525, "mean_absolute_difference_as_percent_of_the_mean_size": 0.7, "mean_absolute_difference_in_changes_between_members_as_percent_of_their_mean_size": 4.2}, "LDA against r²SCAN+rVV10": {"on_each_member's_sign": {"agree": 4, "disagree": 0}, "on_each_pair's_order": {"agree": 5, "disagree": 0, "too_close_to_tell": 1}, "mean_difference": -1.85, "mean_absolute_difference_as_percent_of_the_mean_size": 2.5, "mean_absolute_difference_in_changes_between_members_as_percent_of_their_mean_size": 25.7}}}]}